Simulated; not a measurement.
{"formula": "LiCuThS3", "space_group": "Cmcm", "property": "band gap", "method": {"name": "HSE06, without phonons or spin–orbit coupling, but for the values that name the coupling", "program": "dft", "known_error": "In our tests on 80 compounds of Cu or Ag, HSE06 missed the measured gap by 0.35 eV on average, and was usually too narrow."}, "notes": ["The change that spin–orbit coupling makes to the gap is from HSE06 made self-consistent with it.", "Coordinates of k are in the reciprocal axes of the conventional cell."], "structure": {"cell": {"a": 3.968, "b": 12.157, "c": 10.624}, "sites": [["Li", "4c", 0, 0.2475, 0.25], ["Cu", "4c", 0, 0.5227, 0.25], ["Th", "4a", 0, 0, 0], ["S", "4c", 0, 0.9132, 0.25], ["S", "8f", 0, 0.3587, 0.5826]], "relaxed_in": "r²SCAN", "starting_structure": "a calculated one from the Open Quantum Materials Database"}, "values": {"band_gap_eV": 2.6, "gap_type": "indirect", "valence_top_at": "Γ", "conduction_bottom_at": "zone-boundary point k = (0, 1, 0)", "least_direct_gap_eV": 2.76, "least_direct_gap_at": "zone-boundary point k = (0, 1, 0)", "band_gap_with_spin_orbit_eV": 2.59, "least_direct_gap_with_spin_orbit_eV": 2.76}, "ground_state": {"method": "r²SCAN", "program": "dft", "energy_above_hull_meV_per_atom": 70, "band_gap_eV": 2.01, "band_gap_with_spin_orbit_eV": 2.0, "magnetic_order": "none"}, "run_times": {"this_property": ["HSE06 single point, 2 runs (12 atoms): 18 s (20 k-points) and 19 s (48 k-points) on 16 vCPUs (Intel Xeon).", "HSE06+SOC single point (12 atoms, 20 k-points): 64 s on 16 vCPUs (Intel Xeon).", "Together these used 27 vCPU-minutes."]}}